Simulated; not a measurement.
{"formula": "K2BiHCl6", "space_group": "P1", "property": "orbital make-up of the electronic states", "method": {"name": "r²SCAN+rVV10, with Löwdin's projections of the states", "program": "our DFT code", "known_error": "In our tests on 61 crystals, our DFT code and VASP agreed within 0.05 eV on a centre and 1 point on a share nine times in ten, but another choice of orbitals often changes a share by 10 to 60% of itself, and typically moves a centre by 0.1 eV, or by 0.3 for an early metal's d and 0.7 for a metal's p."}, "notes": ["Our DFT code projects the states on free atoms' orbitals, made orthogonal by Löwdin's method, and our own script averages over energy, so counts and shares are approximate.", "A shell's centre is the mean energy of the middle 80% of its filled states, over all its element's atoms, and its marks are the means around their 10% and 90% points. Its count includes its share of the bonds, so a formally empty shell has one too.", "Energies are from the valence-band top, and states are counted down to −12 eV, or −17 for K 3p, Bi 6s, Bi 6p and Cl 3p. A shell may have gaps between its marks, so its centre is a mean and needn't be a level. Weight in a distant band can pull a mark far out, and the centre too.", "The shares of the highest filled and the lowest empty state are means over any states that are degenerate with them. Those within 0.3 eV can differ, since a flatter band nearby can outweigh that state.", "The rest of the states lies in shells that aren't named, such as most elements' outer s, or in no orbital, as between the atoms. Most metals' empty p shells aren't projected on, so their neighbours' counts and shares take in part of that weight.", "These states are calculated without spin–orbit coupling, which would split Bi 6p.", "The remaining notes are on the crystal's structure and ground state.", "Without spin–orbit coupling, the gap in r²SCAN+rVV10 of a compound of Pb, Bi or Po can be far wider than the real one, as it is in PbTe and Bi₂Te₃.", "With spin–orbit coupling a gap in r²SCAN+rVV10 is usually too narrow, so it needn't be nearer the real one than the gap without."], "caution": "The crystal's structure or ground state is in some doubt; see the notes after the results.", "structure": {"cell": {"a": 5.97, "b": 7.681, "c": 7.612, "alpha": 108.35, "beta": 111.81, "gamma": 104.07}, "sites": [["K", "1a", 0, 0, 0], ["K", "1a", 0.1588, 0.6741, 0.4501], ["Bi", "1a", 0.5774, 0.3595, 0.7739], ["H", "1a", 0.7734, 0.1449, 0.4164], ["Cl", "1a", 0.0199, 0.2482, 0.4234], ["Cl", "1a", 0.0543, 0.4033, 0.9564], ["Cl", "1a", 0.4488, 0.0602, 0.8855], ["Cl", "1a", 0.4941, 0.0322, 0.4079], ["Cl", "1a", 0.6856, 0.5912, 0.5868], ["Cl", "1a", 0.6987, 0.6839, 0.102]], "relaxed_in": "r²SCAN+rVV10", "starting_structure": "a calculated one from the Alexandria database"}, "values": {"filled_shells": {"K 3p": {"electrons_per_atom": 6.0, "centre_eV": -11.42, "lower_mark_eV": -11.5, "upper_mark_eV": -11.3}, "Bi 6s": {"electrons_per_atom": 2.0, "centre_eV": -8.71, "lower_mark_eV": -12.8, "upper_mark_eV": -1.7}, "Bi 6p": {"electrons_per_atom": 1.8, "centre_eV": null, "lower_mark_eV": null, "upper_mark_eV": -2.4}, "H 1s": {"electrons_per_atom": 0.5, "centre_eV": -5.45, "lower_mark_eV": -5.5, "upper_mark_eV": -5.2}, "Cl 3p": {"electrons_per_atom": 5.5, "centre_eV": -1.44, "lower_mark_eV": -3.4, "upper_mark_eV": -0.6}}, "shares_within_0.3_eV_of_the_valence_band_top_percent": {"Cl 3p": 85, "Bi 6s": 12, "Bi 6p": 2, "the rest": 1}, "shares_within_0.3_eV_of_the_conduction_band_bottom_percent": {"Bi 6p": 65, "Cl 3p": 24, "the rest": 10}, "shares_of_the_highest_filled_state_percent": {"Cl 3p": 85, "Bi 6s": 12, "Bi 6p": 2, "the rest": 1}, "shares_of_the_lowest_empty_state_percent": {"Bi 6p": 65, "Cl 3p": 23, "the rest": 11}}, "ground_state": {"method": "r²SCAN+rVV10", "program": "our DFT code", "energy_above_hull_meV_per_atom": 47, "magnetic_order": "none"}, "notes_on_the_results": {"notes": ["Part of Bi 6p lies far down, among the s bands, which pull its lower mark down to −13.8 eV, and can pull its centre too, which comes out at −4.16 eV, so neither is given as a value.", "The highest energy at which K 3p holds most of the states is −11.25 eV, and the next band begins 2.15 eV above that.", "The remaining notes are on the crystal's structure and ground state.", "The crystal's relaxation moved far from the starting structure."]}, "run_times": {"this_property": ["Our DFT code, r²SCAN+rVV10 single point with density of states (10 atoms, 80 k-points, 891-point k-mesh for the density of states): 2.5 min on 16 vCPUs (Intel Xeon)."]}}